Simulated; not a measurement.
{"formula": "Pd2ZrGa", "space_group": "Fm-3m", "property": "cell", "units": {"volume": "Å³ per atom", "a": "Å"}, "notes": ["A calculated cell leaves out zero-point and thermal expansion, unless its method names them.", "The starting structure is a calculated one from the Materials Cloud three-dimensional crystals database, as copied in the data set Massive Atomic Diversity, with 4 atoms in the primitive cell.", "A method without structure_from relaxed the crystal itself. Its time sums all of its runs on this crystal, with any search of magnetic orders. A method with structure_from starts from that ground state, whose runs its time leaves out, and so does one with relaxed_again_from, which then relaxes the crystal by its own method. Runs on elements and free atoms, which many crystals share, are mostly left out too. Machines differ, so like runs' times can differ severalfold. K-points are counted before symmetry."], "calculated": {"learned potentials": [{"method": "MACE-MPA-0 (a learned potential that was trained on PBE), at its own relaxed structure and not DFT's", "program": "UPET 0.3.1; MACE 0.3.16; ASE 3.30", "calculation": "a look by learned potentials", "values": {"volume": 16.86}, "vCPU_hours": 0.64, "longest_run": "The learned potentials MACE-MPA-0, PET-MAD, PET-OMat and PET-OMATPES, relaxation in each (18 atoms): 54 s on 4 vCPUs (Intel Xeon)", "time_is_shared_with": ["PET-MAD", "PET-OMATPES", "PET-OMat"]}, {"method": "PET-MAD (a learned potential that was trained on r²SCAN), at its own relaxed structure and not DFT's", "program": "UPET 0.3.1; MACE 0.3.16; ASE 3.30", "calculation": "a look by learned potentials", "values": {"volume": 16.42}, "vCPU_hours": 0.64, "longest_run": "The learned potentials MACE-MPA-0, PET-MAD, PET-OMat and PET-OMATPES, relaxation in each (18 atoms): 54 s on 4 vCPUs (Intel Xeon)", "time_is_shared_with": ["PET-OMATPES", "PET-OMat", "MACE-MPA-0"]}, {"method": "PET-OMat (a learned potential that was trained on PBE), at its own relaxed structure and not DFT's", "program": "UPET 0.3.1; MACE 0.3.16; ASE 3.30", "calculation": "a look by learned potentials", "values": {"volume": 16.86}, "vCPU_hours": 0.64, "longest_run": "The learned potentials MACE-MPA-0, PET-MAD, PET-OMat and PET-OMATPES, relaxation in each (18 atoms): 54 s on 4 vCPUs (Intel Xeon)", "time_is_shared_with": ["PET-MAD", "PET-OMATPES", "MACE-MPA-0"]}, {"method": "PET-OMATPES (a learned potential that was trained on r²SCAN), at its own relaxed structure and not DFT's", "program": "UPET 0.3.1; MACE 0.3.16; ASE 3.30", "calculation": "a look by learned potentials", "values": {"volume": 16.51}, "vCPU_hours": 0.64, "longest_run": "The learned potentials MACE-MPA-0, PET-MAD, PET-OMat and PET-OMATPES, relaxation in each (18 atoms): 54 s on 4 vCPUs (Intel Xeon)", "time_is_shared_with": ["PET-MAD", "PET-OMat", "MACE-MPA-0"]}], "the local density approximation": [{"method": "LDA", "program": "our DFT code", "values": {"volume": 15.74, "a": 6.315}, "vCPU_hours": 0.06, "longest_run": "Our DFT code, LDA single point (8 atoms, 256 k-points, spin-polarised, light settings): 5 s on 4 vCPUs (AMD EPYC)"}], "GGAs": [{"method": "AM05", "program": "VASP 6.6.1", "values": {"volume": 16.11, "a": 6.364}}, {"method": "BLYP", "program": "our DFT code", "values": {"volume": 17.72, "a": 6.569}, "vCPU_hours": 0.046, "longest_run": "Our DFT code, BLYP relaxation (4 atoms, 8×8×8 k-mesh, 5 steps): 6 s on 4 vCPUs (AMD EPYC)"}, {"method": "PBE", "program": "VASP 6.6.1", "values": {"volume": 16.85, "a": 6.46}}, {"method": "PBE", "program": "our DFT code", "values": {"volume": 16.84, "a": 6.458}, "vCPU_hours": 0.04, "longest_run": "Our DFT code, PBE relaxation (4 atoms, 15×15×15 k-mesh, 2 steps): 5 s on 4 vCPUs (AMD EPYC)"}, {"method": "PBEsol", "program": "our DFT code", "values": {"volume": 16.15, "a": 6.369}, "vCPU_hours": 0.041, "longest_run": "Our DFT code, PBEsol relaxation (4 atoms, 15×15×15 k-mesh, 4 steps): 6 s on 4 vCPUs (AMD EPYC)"}, {"method": "PBEsol", "program": "VASP 6.6.1", "values": {"volume": 16.16, "a": 6.37}}, {"method": "revPBE", "program": "our DFT code", "values": {"volume": 17.12, "a": 6.494}, "vCPU_hours": 0.046, "longest_run": "Our DFT code, revPBE relaxation (4 atoms, 15×15×15 k-mesh, 4 steps): 7 s on 4 vCPUs (AMD EPYC)"}, {"method": "RPBE", "program": "our DFT code", "values": {"volume": 17.23, "a": 6.508}, "vCPU_hours": 0.043, "longest_run": "Our DFT code, RPBE relaxation (4 atoms, 15×15×15 k-mesh, 4 steps): 7 s on 4 vCPUs (AMD EPYC)"}], "GGAs with dispersion forces": [{"method": "BEEF-vdW", "program": "VASP 6.6.1", "values": {"volume": 17.12, "a": 6.495}}, {"method": "optB86b-vdW", "program": "VASP 6.6.1", "values": {"volume": 16.48, "a": 6.413}}, {"method": "optB88-vdW", "program": "VASP 6.6.1", "values": {"volume": 16.8, "a": 6.454}}, {"method": "PBE+D3", "program": "our DFT code", "values": {"volume": 16.23, "a": 6.379}, "vCPU_hours": 0.044, "longest_run": "Our DFT code, PBE+D3 relaxation (4 atoms, 15×15×15 k-mesh, 4 steps): 6 s on 4 vCPUs (AMD EPYC)"}, {"method": "rev-vdW-DF2", "program": "VASP 6.6.1", "values": {"volume": 16.54, "a": 6.421}}, {"method": "revPBE+D3", "program": "our DFT code", "values": {"volume": 15.95, "a": 6.343}, "vCPU_hours": 0.044, "longest_run": "Our DFT code, revPBE+D3 relaxation (4 atoms, 15×15×15 k-mesh, 4 steps): 6 s on 4 vCPUs (AMD EPYC)"}, {"method": "rVV10", "program": "VASP 6.6.1", "values": {"volume": 17.21, "a": 6.506}}, {"method": "vdW-DF-cx", "program": "VASP 6.6.1", "values": {"volume": 16.26, "a": 6.383}}, {"method": "vdW-DF2", "program": "VASP 6.6.1", "values": {"volume": 18.31, "a": 6.642}}, {"method": "vdW-DF3-opt2", "program": "VASP 6.6.1", "values": {"volume": 16.49, "a": 6.414}}], "meta-GGAs": [{"method": "LAK", "program": "VASP 6.6.1", "values": {"volume": 17.34, "a": 6.522}}, {"method": "MS2", "program": "VASP 6.6.1", "values": {"volume": 16.27, "a": 6.385}}, {"method": "OFR2", "program": "VASP 6.6.1", "values": {"volume": 16.26, "a": 6.384}}, {"method": "revTPSS", "program": "VASP 6.6.1", "values": {"volume": 16.21, "a": 6.377}}, {"method": "r²SCAN", "program": "our DFT code", "values": {"volume": 16.47, "a": 6.411}, "vCPU_hours": 0.093, "longest_run": "Our DFT code, r²SCAN single point (8 atoms, 256 k-points, spin-polarised, light settings): 14 s on 4 vCPUs (AMD EPYC)"}, {"method": "r²SCAN", "program": "VASP 6.6.1", "values": {"volume": 16.48, "a": 6.413}}, {"method": "r²SCAN", "program": "ABINIT 10.8.3", "values": {"volume": 16.53, "a": 6.419}}, {"method": "r²SCAN+D3", "program": "our DFT code", "values": {"volume": 16.2, "a": 6.376}, "vCPU_hours": 0.05, "longest_run": "Our DFT code, r²SCAN+D3 relaxation (4 atoms, 15×15×15 k-mesh, 4 steps): 8 s on 4 vCPUs (AMD EPYC)"}, {"method": "r²SCAN+D4", "program": "our DFT code", "values": {"volume": 16.35, "a": 6.395}, "vCPU_hours": 0.048, "longest_run": "Our DFT code, r²SCAN+D4 relaxation (4 atoms, 15×15×15 k-mesh, 4 steps): 8 s on 4 vCPUs (AMD EPYC)"}, {"method": "r²SCAN+rVV10", "program": "our DFT code", "values": {"volume": 16.29, "a": 6.388}, "vCPU_hours": 0.074, "longest_run": "Our DFT code, r²SCAN+rVV10 relaxation (4 atoms, 15×15×15 k-mesh, 4 steps): 7 s on 16 vCPUs (AMD EPYC)"}, {"method": "r²SCAN-L", "program": "VASP 6.6.1", "values": {"volume": 16.73, "a": 6.444}}, {"method": "SCAN", "program": "VASP 6.6.1", "values": {"volume": 16.31, "a": 6.39}}], "hybrid functionals": [{"method": "B3LYP", "program": "our DFT code", "values": {"volume": 17.17, "a": 6.501}, "vCPU_hours": 0.85, "longest_run": "Our DFT code, B3LYP relaxation (4 atoms, 7×7×7 k-mesh, 5 steps): 64 s on 16 vCPUs (AMD EPYC)"}, {"method": "HSE06", "program": "our DFT code", "values": {"volume": 16.46, "a": 6.409}, "vCPU_hours": 0.94, "longest_run": "Our DFT code, HSE06 single point (4 atoms, 7×7×7 k-mesh, spin-polarised): 73 s on 16 vCPUs (Intel Xeon)"}, {"method": "HSE06", "program": "VASP 6.6.1", "values": {"volume": 16.52, "a": 6.417}}, {"method": "HSE06+D3", "program": "our DFT code", "values": {"volume": 15.69, "a": 6.308}, "vCPU_hours": 1.1, "longest_run": "Our DFT code, HSE06+D3 relaxation (4 atoms, 7×7×7 k-mesh, 5 steps): 2.2 min on 16 vCPUs (AMD EPYC)"}, {"method": "HSEsol", "program": "our DFT code", "values": {"volume": 16.03, "a": 6.353}, "vCPU_hours": 1.5, "longest_run": "Our DFT code, HSEsol single point (4 atoms, 7×7×7 k-mesh, spin-polarised): 2.1 min on 16 vCPUs (Intel Xeon)"}, {"method": "PBE0", "program": "our DFT code", "values": {"volume": 16.45, "a": 6.409}, "vCPU_hours": 0.89, "longest_run": "Our DFT code, PBE0 relaxation (4 atoms, 7×7×7 k-mesh, 4 steps): 74 s on 16 vCPUs (AMD EPYC)"}, {"method": "r²SCAN0", "program": "our DFT code", "values": {"volume": 16.27, "a": 6.385}, "vCPU_hours": 1.7, "longest_run": "Our DFT code, r²SCAN0 single point (4 atoms, 7×7×7 k-mesh, spin-polarised): 2.1 min on 16 vCPUs (Intel Xeon)"}, {"method": "r²SCANh", "program": "our DFT code", "values": {"volume": 16.38, "a": 6.399}, "vCPU_hours": 0.8, "longest_run": "Our DFT code, r²SCANh single point (4 atoms, 7×7×7 k-mesh, spin-polarised): 62 s on 16 vCPUs (Intel Xeon)"}]}}